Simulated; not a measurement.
{"formula": "Ti2MnPt2CuAl2", "space_group": "P-4m2", "property": "magnetic moments under pressure", "method": {"name": "r²SCAN, from cells of slightly less and more volume with the shape and atoms relaxed, at 0 K", "program": "dft", "known_error": "In our tests of r²SCAN on three strongly magnetic metals, the net moment's fall with pressure was within 12% of the measured one in two of them, but three times too small in YFe₂, and in 29 crystals whose d ln m/d ln V was 1 or more, another meta-GGA found no magnetic order in half, and typically differed by a factor of two in the rest."}, "notes": ["The values leave out spin–orbit coupling.", "The remaining notes are on the crystal's structure and ground state.", "r²SCAN can give a metal moments that are too large, or that the real one lacks, and can choose the wrong order."], "values": {"log_moment_slope_with_log_volume": 1.22, "hydrostatic_bulk_modulus_GPa": 158}, "structure": {"cell": {"a": 4.336, "c": 6.161}, "sites": [["Ti", "2g", 0, 0.5, 0.2527], ["Mn", "1a", 0, 0, 0], ["Pt", "1b", 0.5, 0.5, 0], ["Pt", "1d", 0, 0, 0.5], ["Cu", "1c", 0.5, 0.5, 0.5], ["Al", "2g", 0, 0.5, 0.7449]], "relaxed_in": "r²SCAN", "starting_structure": "a calculated one from the Open Quantum Materials Database"}, "ground_state": {"method": "r²SCAN", "program": "dft", "energy_above_hull_meV_per_atom": 30, "magnetic_order": "antiferromagnetic"}, "notes_on_the_results": {"notes": ["With 2% less and more volume (steps of 0.02 in ln V), and the shape and atoms relaxed, in the same magnetic order, the pressure changes by +3.29 and −3.04 GPa, which is a bulk modulus of 158 GPa. Each 1% of volume changes a by 0.31% and c by 0.38%.", "The integral of the spin density's size, which is 0.51 μB per atom, changes by −2.59% when squeezed and by +2.29% when stretched, so d ln m/d ln V is 1.22."]}, "run_times": {"this_property": ["r²SCAN relaxation in a fixed cell, 5 runs (16 atoms, 392 k-points, spin-polarised): from 30 s (1 step) to 66 s (4 steps) on 16 vCPUs (AMD EPYC), summing to 4.0 min."]}}